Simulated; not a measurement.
{"formula": "EuHfO3Cl", "space_group": "C2/m", "property": "band gap", "method": {"name": "HSE06, without phonons or spin–orbit coupling", "program": "dft", "known_error": "We have no test on trivalent europium, whose empty 4f level may set the gap, and in our tests on three chalcogenides of divalent europium, whose gaps start from 4f levels, HSE06 was 1 to 1.5 eV narrower than the measured gap."}, "notes": ["Spin–orbit coupling, which is left out, splits a partly filled f shell, and may change this gap markedly.", "The remaining notes are on the crystal's structure and ground state.", "r²SCAN puts Eu's filled 4f levels too high, which narrows the gap of a compound of divalent Eu or closes it, and its volume can be 5% too small. It also binds trivalent Eu too weakly, by about 0.6 eV for each Eu atom beyond its usual error, in our test against measurement.", "r²SCAN can choose the wrong magnetic order, or give one to a crystal that really has none."], "caution": "The crystal's structure or ground state is in some doubt; see the notes after the results.", "structure": {"cell": {"a": 10.429, "b": 4.001, "c": 10.18, "beta": 108.22}, "sites": [["Eu", "4i", 0.2233, 0, 0.1965], ["Hf", "4i", 0.3833, 0, 0.5729], ["O", "4i", 0.1718, 0, 0.4313], ["O", "4i", 0.3483, 0, 0.7574], ["O", "4i", 0.4161, 0, 0.3749], ["Cl", "4i", 0.1134, 0, 0.8997]], "relaxed_in": "r²SCAN", "starting_structure": "a calculated one, made by putting other elements into a structure from the Materials Project or the Crystallography Open Database and relaxing it with the learned potential PET-OMat"}, "values": {"band_gap_eV": 3.14, "gap_type": "direct", "valence_top_at": "Γ", "conduction_bottom_at": "Γ", "least_direct_gap_eV": 3.14, "band_gap_with_spin_orbit_eV": null}, "ground_state": {"method": "r²SCAN", "program": "dft", "energy_above_hull_meV_per_atom": 30, "band_gap_eV": 0.41, "band_gap_with_spin_orbit_eV": 0.38, "magnetic_order": "ferromagnetic", "kind_of_order_is_decided_in_this_method": false}, "notes_on_the_results": {"notes": ["Both edges belong to the majority spin.", "HSE06 with spin–orbit coupling isn't set up here for magnets. The change that the coupling makes in r²SCAN would leave a gap of 3.11 eV, but what it does to this partly filled shell there needn't hold in HSE06.", "The remaining notes are on the crystal's structure and ground state.", "Its Eu has a moment of about 6 μB, which marks it as trivalent, or nearly so. The real trivalent ion has no moment in its ground state, since its orbital moment, which is left out here, cancels its spin. r²SCAN also puts its one empty majority-spin 4f level at or just above the Fermi level, which closes any real gap or makes it far too narrow.", "The magnetic order is undecided, since the lowest states are too close to rank with confidence.", "The gap depends on the order: in r²SCAN and on the same k-points, another state, with opposed spins and no net moment, has a gap that is 0.08 eV wider."]}, "run_times": {"this_property": ["HSE06 single point with band energies (12 atoms, 36 k-points, bands at 4 k-points, spin-polarised): 84 s on 16 vCPUs (Intel Xeon)."]}}